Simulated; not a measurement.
{"formula": "Ti2Ni3Ir3", "space_group": "Pmmm", "property": "plasma frequency and Fermi velocity", "method": {"name": "r²SCAN", "program": "The DFT code and BoltzTraP2 26.3.1", "known_error": "In our tests on 28 metals, its plasma frequencies missed the measured ones by 13% in the median and were mostly too high, most of all in the magnets Fe and FeSn, at 1.7 and 2.6 times the measured."}, "notes": ["BoltzTraP2 interpolated the bands from 847 irreducible k-points. The sums over the Fermi surface are at 300 K, without spin–orbit coupling. The plasma frequency is Drude's, unscreened. All electrons are taken to have one mean free path λ, which isn't calculated. Correlations that make electrons heavier are left out.", "These are the figures of the magnetic order that is given, and can change much with that order."], "caution": "The crystal's structure or ground state is in some doubt; see the notes after the results.", "structure": {"cell": {"a": 3.636, "b": 3.762, "c": 7.576}, "sites": [["Ti", "2q", 0, 0, 0.2477], ["Ni", "1b", 0.5, 0, 0], ["Ni", "1e", 0, 0.5, 0], ["Ni", "1g", 0, 0.5, 0.5], ["Ir", "1d", 0.5, 0, 0.5], ["Ir", "2t", 0.5, 0.5, 0.2409]], "relaxed_in": "r²SCAN", "starting_structure": "a calculated one from the Alexandria database"}, "values": {"plasma_frequency_eV": 3.81, "rms_fermi_velocity_1e5_m_per_s": 3.73, "resistivity_times_mean_free_path_1e-16_ohm_m2": 14.0, "lowest_plasma_frequency_eV": 3.63, "highest_plasma_frequency_eV": 4.1, "resistivity_times_mean_free_path_along_best_axis_1e-16_ohm_m2": 12.3, "resistivity_times_mean_free_path_along_worst_axis_1e-16_ohm_m2": 15.1, "spin_polarisation_of_current_percent": -2}, "ground_state": {"method": "r²SCAN", "program": "dft", "energy_above_hull_meV_per_atom": 12, "magnetic_order": "ferromagnetic"}, "notes_on_the_results": {"notes": ["The plasma frequency is 4.10 eV along b, 3.69 along a and 3.63 along c, with a root mean square of 3.81.", "The resistivity times λ is 12.3 × 10⁻¹⁶ Ω m² along b, 14.9 along c and 15.1 along a, with a harmonic mean of 14.0.", "The mean plasma frequency is 2.66 eV for the majority spin and 2.73 eV for the minority spin, which add in squares. In these sums the two spins have 0.21 and 0.31 states per eV and atom, with root-mean-square velocities of 4.09 and 3.46 × 10⁵ m/s. With one relaxation time, the current's spin polarisation is 2%, in favour of the minority spin.", "The remaining notes are on the crystal's structure and ground state.", "DFT often gives a metal weak moments that the real one lacks, so this one's may not be real."]}, "run_times": {"this_property": ["r²SCAN single point with band energies, 6 runs (8 atoms, 880 k-points, spin-polarised): from 21 s (bands at 423 k-points) to 38 s (bands at 320 k-points) on 16 vCPUs (AMD EPYC), summing to 2.6 min.", "BoltzTraP2, band interpolation and Boltzmann transport, 3 runs (8 atoms): from 7 s (13 bands, 132 irreducible k-points) to 16 s (15 bands, 847 irreducible k-points) on 4 vCPUs (AMD EPYC), summing to 31 s.", "Together these used 44 vCPU-minutes."]}}